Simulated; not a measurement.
{"formula": "Ca2InRuO6", "space_group": "C2/m", "property": "refractive index and optical absorption", "method": {"name": "r²SCAN by independent particles, moved to HSE06's gap, without excitons, local fields, phonons or spin–orbit coupling", "program": "dft", "known_error": "We have no test on magnets, and in our tests on 54 other crystals with direct gaps over 1.2 eV, it missed the refractive index measured below the gap by 3% on average."}, "notes": ["In a magnet one shift for all transitions is crude, and those within an ion's own shell, which colour many such crystals, are missing. Its magnetic order, with its orbitals, has less symmetry than the given structure, and so adds to any difference between polarisations. Domains, or warmth, would average that part out.", "Spin–orbit coupling, which is left out, may change the gap and this spectrum.", "The onsets share the error of HSE06's gap. In our one test on a magnet of a 4d or 5d metal HSE06's gap was about 2 eV wider than the measured one, and in 44 magnetic insulators of 3d metals it missed by 0.7 eV on average.", "The remaining notes are on the crystal's structure and ground state.", "r²SCAN can choose the wrong magnetic order, or give one to a crystal that really has none."], "caution": "The crystal's structure or ground state is in some doubt; see the notes after the results.", "values": {"refractive_index_at_long_wavelengths": 2.28, "electronic_permittivity": 5.19, "refractive_index_at_589_nm": 2.44, "refractive_index_at_589_nm_by_polarisation": {"at 29° from c": 2.4, "at 29° from b": 2.44, "at 61° from c": 2.48}, "birefringence_at_long_wavelengths": 0.043, "birefringence_at_589_nm": 0.081, "abbe_number": null, "onset_of_direct_absorption_at_1_per_μm_eV": 2.59, "onset_above_band_gap_eV": 0.17, "onset_of_direct_absorption_at_10_per_μm_eV": 2.98, "direct_absorption_at_589_nm_per_μm": 0, "efficiency_of_an_ideal_solar_cell_0.5_μm_thick_by_direct_absorption_percent": 9.4}, "structure": {"cell": {"a": 9.55, "b": 5.582, "c": 5.591, "beta": 124.46}, "sites": [["Ca", "4i", 0.2475, 0, 0.725], ["In", "2a", 0, 0, 0], ["Ru", "2d", 0, 0.5, 0.5], ["O", "4i", 0.2659, 0, 0.1557], ["O", "8j", 0.0629, 0.2578, 0.3263]], "relaxed_in": "r²SCAN", "starting_structure": "a calculated one, made by putting other elements into a structure from the Materials Project or the Crystallography Open Database and relaxing it with the learned potential PET-OMat"}, "ground_state": {"method": "r²SCAN", "program": "dft", "energy_above_hull_meV_per_atom": 28, "magnetic_order": "antiferromagnetic"}, "notes_on_the_results": {"notes": ["Every transition is moved up by 1.20 eV, which makes the least direct gap 2.56 eV, as in HSE06. The band gap in HSE06 is 2.42 eV, and without phonons nothing is absorbed between the two.", "The transition across r²SCAN's least direct gap is weak: its Kane energy 2|p|²/m is 0.04 eV, as a mean over polarisations. No transition at that point up to 3.0 eV higher has a mean Kane energy of 1 eV.", "Some polarisation reaches 1 per μm at 2.56 eV, and at 2.85 eV all of them do, a spread of 0.29 eV. The first polarisation lies at 44° from b and the last at 35° from a, 85° apart.", "Up to 10 eV, the mean ε₂, smoothed by 0.1 eV, has peaks of 2.9 at 3.1 eV, 5.8 at 4.0 eV, 4.8 at 6.1 eV and 4.9 at 6.9 eV.", "The mean index rises by 0.2220 from 656 to 486 nm, for an Abbe number of 6.5, which doesn't count, since the crystal absorbs at or near those wavelengths.", "Sunlight (AM1.5G) offers 7.3 mA/cm² above the band gap of 2.42 eV, of which a film 500 nm thick on a mirror, with no reflection at its front, absorbs 4.8 by direct transitions. With only the radiative loss of a perfect absorber with that gap, a film's efficiency would be 9.4%.", "The remaining notes are on the crystal's structure and ground state.", "Without a U, the gap in r²SCAN of a compound with moments on an open d shell can be several times too narrow.", "The ground state leaves out spin–orbit coupling, which is strong on Ru, and can change or remove the moments, and with them the order and any gap."]}, "run_times": {"this_property": ["HSE06 single point with band energies (20 atoms, 36 k-points, bands at 8 k-points, spin-polarised): 42 s on 16 vCPUs (AMD EPYC).", "r²SCAN single point with independent-particle optics (20 atoms, 192 k-points, 171 bands, k·p interpolation between the k-points, spin-polarised): 1.9 min on 16 vCPUs (AMD EPYC).", "r²SCAN single point with independent-particle optics (20 atoms, 192 k-points, 1 k-point for the optics, 56 empty bands, spin-polarised): 83 s on 16 vCPUs (AMD EPYC).", "Together these used 64 vCPU-minutes."]}}